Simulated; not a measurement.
{"formula": "Zr3Zn3Ga", "space_group": "Imm2", "property": "magnetic ordering temperature, exchange couplings and magnons", "method": {"name": "r²SCAN linear response, with a classical Monte Carlo", "program": "The DFT code and UppASD 6.0.2"}, "notes": ["The spins are turned slightly, with all the electrons free to relax, and the energy is mapped on E = −Σ J e·e over pairs of unit vectors, so a positive J favours parallel spins.", "The response is on a k-mesh of 360 points, with 152 empty bands and a smearing of 0.1 eV.", "The Curie–Weiss temperature is much rougher than an ordering temperature, and can have the wrong sign where couplings compete.", "A coupling's neighbours are the number of such pairs that an atom of its first site has, on average.", "An element's sites are numbered as they come in the structure."], "caution": "Some of these results are doubtful; see the notes after them.", "structure": {"cell": {"a": 3.324, "b": 4.172, "c": 18.323}, "sites": [["Zr", "2a", 0, 0, 0], ["Zr", "2a", 0, 0, 0.3981], ["Zr", "2b", 0, 0.5, 0.1998], ["Zn", "2a", 0, 0, 0.5576], ["Zn", "2a", 0, 0, 0.84], ["Zn", "2b", 0, 0.5, 0.7674], ["Ga", "2b", 0, 0.5, 0.6331]], "relaxed_in": "r²SCAN", "starting_structure": "a calculated one from the Alexandria database"}, "values": {"neel_temperature_K": 33, "mean_field_temperature_K": 63, "curie_weiss_temperature_K": -9.1, "model_keeps_the_order": true, "magnon_bandwidth_meV": 59, "fastest_magnon_speed_km_per_s": null, "mean_spins_with_what_they_induce_μB": {"Zr2": 0.72}, "chief_couplings": [{"pair": "Zr2–Zr2", "distance_Å": 3.32, "neighbours": 2, "spins": "opposed", "J_meV": -0.84}, {"pair": "Zr2–Zr2", "distance_Å": 4.17, "neighbours": 2, "spins": "opposed", "J_meV": -4.61}, {"pair": "Zr2–Zr2", "distance_Å": 5.33, "neighbours": 4, "spins": "parallel", "J_meV": 1.27}, {"pair": "Zr2–Zr2", "distance_Å": 6.65, "neighbours": 2, "spins": "parallel", "J_meV": 0.98}, {"pair": "Zr2–Zr2", "distance_Å": 7.85, "neighbours": 4, "spins": "opposed", "J_meV": 0.79}, {"pair": "Zr2–Zr2", "distance_Å": 8.98, "neighbours": 4, "spins": "opposed", "J_meV": -0.39}, {"pair": "Zr2–Zr2", "distance_Å": 9.54, "neighbours": 8, "spins": "half opposed", "J_meV": 0.12}, {"pair": "Zr2–Zr2", "distance_Å": 9.97, "neighbours": 2, "spins": "opposed", "J_meV": -0.56}]}, "ground_state": {"method": "r²SCAN", "program": "dft", "energy_above_hull_meV_per_atom": 73, "magnetic_order": "antiferromagnetic"}, "notes_on_the_results": {"notes": ["No d or f shell in it has a moment of over 0.25 μB, so the model takes the atoms with the largest moments for its spins. Such moments needn't act as rigid spins, so its temperatures may be far off.", "In this calculation it is a metal.", "All of one atom's couplings add up to: Zr2 +16.3 meV. In such a sum each counts as positive where it favours this order. The model fades them out between 7 and 14 Å, and each sum is of the faded ones, though the chief couplings are given whole. In the model, parallel spins lie 9.4 meV per spin above this order, with the structure held.", "In the model this order is stable against every small turn, so no spiral, canting or other order lies lower.", "In one direction its order has next to no stiffness, since its layers or chains are hardly coupled or since couplings cancel, and a lone layer or chain of such spins never quite orders. So the Monte Carlo's figure is only an estimate: the temperature at which the order spreads across the finite sample that was simulated, or across one of its layers. Whether and where the real crystal orders would depend on its anisotropy and on quantum fluctuations, which are left out.", "The magnons are from linear spin-wave theory without anisotropy. The long waves' speed in the slowest direction couldn't be settled. The higher magnons would be broadened by the electrons' spin flips. The model holds these small moments at a fixed size, so its magnons may be far off.", "Moments this small change their size as they turn, which the model leaves out, so the temperatures may be wrong by a factor of two or more.", "With all its spins parallel, the crystal lies 4.0 meV per spin above this order in r²SCAN, which is far less than in the model. The long magnons' speed rests on that energy, so the model's, 19 km/s, isn't given as a value.", "The remaining notes are on the crystal's structure and ground state.", "Only some starts reach its moments, and DFT often gives such a metal moments that the real one lacks, so this one's may not be real."]}, "run_times": {"this_property": ["r²SCAN single point (14 atoms, 60 k-points, spin-polarised, light settings): 40 s on 4 vCPUs (AMD EPYC).", "r²SCAN single point with exchange couplings (14 atoms, 360 k-points, spin-polarised): 49 min on 16 vCPUs (AMD EPYC).", "UppASD, classical Heisenberg Monte Carlo temperature scan with the model's ground state and spin waves (2 spins and 102 couplings per cell, supercells of some thousands of spins): 31 s on 16 vCPUs (AMD EPYC).", "Together these used 13 vCPU-hours."]}}